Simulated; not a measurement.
{"formula": "Rb2LaNpSe4", "space_group": "P2/m", "property": "magnetic ground state among collinear orders", "method": {"name": "r²SCAN+rVV10", "program": "dft", "known_error": "On compounds of Ce, Yb and the actinides in our tests, it told rightly whether a magnet has a net moment or is an antiferromagnet in 29 of 41, and gave moments to 30 of 43 that have no magnetic order."}, "notes": ["The moments are spins alone, and a site's is that within a sphere whose radius is about 0.4 of its atom's shortest bond.", "The values with spin–orbit coupling rest on a further run, with no atom moved and the spins started along c. All the others leave it out. A small change in an actinide's spin doesn't show that the coupling matters little.", "A partly filled 5f shell has several states in r²SCAN, and a calculation can end in one that is up to 0.1 eV per atom above the lowest, with another gap and another ranking of the magnetic orders.", "The moments on neptunium are the spins alone, without the orbital moment, which opposes the spin and is usually as large or larger. The real moments on neptunium, and their order, may be quite different, or they may vanish.", "r²SCAN puts the filled 5f levels of neptunium too high and the empty ones too low, so the real gap may be much wider than r²SCAN's.", "With spin–orbit coupling a gap in r²SCAN+rVV10 is usually too narrow, so it needn't be nearer the real one than the gap without."], "caution": "Some of these results are doubtful; see the notes after them.", "structure": {"cell": {"a": 7.601, "b": 4.388, "c": 8.271, "beta": 107.82}, "sites": [["Rb", "1a", 0, 0, 0], ["Rb", "1e", 0.5, 0.5, 0], ["La", "1f", 0, 0.5, 0.5], ["Np", "1g", 0.5, 0, 0.5], ["Se", "2m", 0.2395, 0, 0.7042], ["Se", "2n", 0.2709, 0.5, 0.2985]], "relaxed_in": "r²SCAN+rVV10", "starting_structure": "a calculated one from the Alexandria database"}, "values": {"magnetic_order": "antiferromagnetic", "kind_of_order_is_decided_in_this_method": false, "net_moment_μB_per_formula_unit": 0.0, "site_moments_μB": {"Np": [3.74, -3.74]}, "with_spin_orbit": {"sizes_of_spin_moments_μB": {"Np": 3.6}}, "without_it_on_the_same_k_points": {"sizes_of_spin_moments_μB": {"Np": 3.74}}, "list_of_orders": [{"order": "the ground state's order (spins opposed in none of the Np–Np pairs at 4.39 Å, all at 7.60 Å and all at 8.27 Å)", "energy_meV_per_magnetic_atom": -0.4}, {"order": "spins opposed in none of the Np–Np pairs at 4.39 Å, all at 7.60 Å and none at 8.27 Å", "energy_meV_per_magnetic_atom": -0.4}, {"order": "spins opposed in none of the Np–Np pairs at 4.39 Å, all at 7.60 Å and half at 8.27 Å", "energy_meV_per_magnetic_atom": -0.3}, {"order": "spins opposed in none of the Np–Np pairs at 4.39 Å, half at 7.60 Å and half at 8.27 Å", "energy_meV_per_magnetic_atom": -0.2}, {"order": "parallel spins", "energy_meV_per_magnetic_atom": 0}, {"order": "spins opposed in all of the Np–Np pairs at 4.39 Å, all at 7.60 Å and all at 8.27 Å", "energy_meV_per_magnetic_atom": 2.9}]}, "ground_state": {"method": "r²SCAN+rVV10", "program": "dft", "energy_above_hull_meV_per_atom": 1}, "notes_on_the_results": {"notes": ["By their coarse meshes of k-points, the list's energies can be several meV off.", "The magnetic order is undecided, since the lowest states are too close to rank with confidence. One of them has a net moment of 4.0 μB per formula unit, and the values are for another. Spins are parallel out to 4.39 Å, and opposed in all of the Np–Np pairs at 7.60 Å and in all at 8.27 Å. The spins form alternating (1 0 −1) layers, 6.4 Å apart.", "This is the lowest state found from 12 collinear starts. The list's distances and energies, per Np, are from rougher runs with fewer k-points, on the structure relaxed from parallel spins. With the full k-points, and relaxed only where that promised a gain, this state lies 0.4 meV per Np below parallel spins. Relaxing this order promised next to no gain, so its structure is the one to which the parallel start relaxed. The gap depends on the order: in r²SCAN+rVV10 and on the same k-points, another state, with a net moment of 4.0 μB per formula unit, has a gap that is 0.16 eV narrower. In the rougher runs, an opposed order at +3.6 meV per Np has a gap in r²SCAN+rVV10 that is 0.39 eV wider than parallel spins'. The list leaves out further states, from 0.0 up."]}}